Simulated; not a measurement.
{"film": "amorphous Ga–Zn oxide (Ga:Zn = 5:1)", "defect": "one F in place of an O", "series": "F atoms in place of O in amorphous Ga–Zn oxide (Ga:Zn = 5:1), from site to site", "method": "Plane-wave PAW DFT in our DFT code, at the one k-point (¼, ¼, ¼) and at the film's own fixed lattice. r²SCAN found the structures, with the middle of a smooth cutoff at 330 eV in the searches and then at 540 eV. HSE06, DD-PBE0 and HISS are single points at those structures, at 510 eV. DD-PBE0 has 1/ε∞ = 0.309 of exact exchange, by the film's calculated ε∞, and HISS is a double range-separated hybrid. An even number of electrons was relaxed without spin, and then tested for a lower magnetic state in r²SCAN, but not in the hybrids. \"HSE06, relaxed\" is no single point, but has each structure converged again in HSE06. At each charge DFT relaxed starting structures about the site. Where a first round of those gave a form of the wanted sort, with an even number of electrons, a learned potential proposed more. The lowest form of that sort was taken, which needn't be the lowest in the cell. Where hops were searched, it then settled, step by step, into any lower minimum that it reaches with its charge kept, either over less than 0.2 eV or, if that minimum is no hop away, by a way no higher than its lowest hop. The film wasn't annealed about it. At +1 it's the ion F⁻ at the chosen O's site, or within 2.5 Å of it. At −1, r²SCAN searched for a form that traps two further electrons on metals, of which one lies within 4.2 Å of that site or of the ion. Where there is none, or the level (+1/−1) lies over the conduction edge, it's a shallow donor as far as this search shows, and any such trap is at most metastable. Its starts had the ion at or beside its site, so that form and level are for an ion that has had no time to diffuse away. Parting into a neutral vacancy and a distant ion is often lower, and is estimated apart, where both were calculated. That adds the vacancy's formation energy to that of the added ion that is its cell's lowest in r²SCAN, with no interaction or barrier. Charge 0 wasn't searched, since all three traps of one electron that we tested gave it to the band in a larger cell. A formation energy has the Fermi level at the same method's conduction edge, counts F from ½F₂ and O from ½O₂ at rest, and has Kumagai and Oba's correction for a charge's images. A level (q/q′) is the Fermi level at which those charges' lowest forms tie. Unless they say otherwise, levels are counted from the same method's conduction edge in the perfect cell, with its atoms at rest, so a positive one is in the band. The valence edge is that cell's highest filled level, and a level under it means that the holes would rather be in the band. Two charges' forms may lie at different places, and what is calculated from both then includes the energy of that move. The edges are from a 2×2×2 mesh through Γ. Electrons that spread over more than a quarter of the atoms are the band's, and give no value. Atoms' charges and spins, lengths and harmonic wavenumbers are r²SCAN's, the last with all but the defect's own atoms held. A free energy adds the ideal gases, those atoms' modes and an O₂'s spin states, less the chosen O's three modes for each O of the film that those atoms include or replace, and no other change in the film's vibrations or edges. To see whether the glass itself had relaxed, each of r²SCAN's forms was undone and relaxed, which can miss a gain. A form one hop away wasn't, and may include one. It's the end of a hop that was recorded, and others may end lower. In, Ga and Zn count as bonded to O, F or N within 2.65, 2.35 and 2.5 Å, and to Cl within 0.35 more. Two anions are bonded within 2.1 Å, or 2.3 with Cl. A metal's count of O leaves out an added O₂. Its bond to O is broken or made if it passes that length by 0.15 Å on both sides. Coordinates are in Å from the middle of the defect's anions, or from the O that has most of a lone hole, as are a form's distances to the chosen site and to other forms. The film's change leaves out any atom that is added or taken out, with its bonds.", "film's_making": "The film is modelled by 8 cubic, periodic and stoichiometric cells of 174 atoms, with no surface and no hydrogen of their own. A learned potential cooled each from a melt, at 10 K/ps from 1,900 to 700 K, at no pressure. r²SCAN relaxed the cells to zero pressure, though a cube keeps a shear stress of about 1 GPa, and aged them: it put a vacancy (neutral, and +2) or a proton at each O, or a hydride beside each metal atom, relaxed, undid that and relaxed again, and kept any form that was over 0.04 eV lower with no O–O or metal–metal bond. A wider search can still find lower ones. A sputtered or ALD film isn't made so, and its structure may differ.", "known_errors": "At 30 sites of ten such defects in three compositions, r²SCAN's search was repeated with up to twice the starts and other random shakes. Of their 55 forms, 51 kept their energy within 0.05 eV. The other four differed by 0.3 to 0.5 eV (20 to 35% of r²SCAN's mean gap), two each way, so a search can miss a lower form. The two that fell were among the five traps beside F or Cl, so the level (+1/−1) may well be too high, there by 0.15 eV. In cells four times as large, relaxed again in r²SCAN at the lower cutoff and with no new search, 55 formation energies moved by 0.13 eV, and 39 levels by 0.12 (root mean squares; both about 9% of that gap). Those of charged added O, of two holes and of two trapped electrons moved by up to 0.5. At the same structures, 16 r²SCAN levels differed in VASP by 0.04 eV, and 47 formation energies by 0.08 (root mean squares; 3 and 6% of that gap). From each method's conduction edge, 27 two-electron levels of added O, and of N, F or Cl in an O's place, lay on average 0.60 eV higher in r²SCAN than in the RPA with G₀W₀'s edge, and 0.42 higher in HSE06 (20 and 14% of G₀W₀'s gap). DD-PBE0's and HISS's differed from the RPA's by 2 and 4% of it (root mean squares).", "lab_check": "No energy or level of this defect in an amorphous film was compared with a measurement, so those and their trends with composition are unchecked. In crystals, the enthalpies of making ZnF₂ and GaF₃ from their metals' oxides and F₂, with O₂ given off, were compared with measured ones, at 298 K and with r²SCAN's harmonic modes. HSE06's were 2.5% off (0.05 eV for each F; a root mean square), within our bar of 0.2 eV, r²SCAN's and DD-PBE0's 3%, and HISS's 6%. In crystalline In₂O₃ and ZnO, r²SCAN's search found no form that traps further electrons. That agrees with measured films of In₂O₃ and (Mg,Zn)O, in which F is a shallow donor, though most of their F gives no carrier. HSE06's gap of amorphous InGaZnO₄ is 21% under measured ones, and DD-PBE0's and HISS's are 8 to 9% over.", "cell": {"atoms": "Ga60 Zn12 O102", "side_Å": 12.8, "film's_density_g/cm³": 5.2}, "site": "cell 8, site 161 (Ga2Zn), an O that was chosen at random, apart from its cell's others", "that_O_in_the_perfect_film": {"its_metals_(and_how_many_O_each_has)": "Ga at 1.84 Å (4 O), Ga at 1.86 Å (4 O), Zn at 2.03 Å (4 O)", "Bader_charge_e": -1.32, "electron's_potential_energy_over_the_mean_at_O_eV": 0.01, "atoms_within_3.5_Å_of_it_xyz": "O 0.00 0.00 0.00; Ga 0.74 1.33 1.04; Ga 1.15 -1.46 0.16; Zn -1.77 -0.39 -0.92; O 0.47 0.65 2.77; O -0.26 2.81 0.65; O 1.02 -2.31 -1.46; O -1.75 -2.32 -0.41; Ga -0.08 -1.18 2.76; O 0.80 -2.36 1.69; O 2.86 -0.93 0.40; O 2.42 1.78 0.44; O -1.24 0.23 -2.78; O -1.79 -1.44 2.19; Ga 0.31 1.15 -3.08; O 1.85 0.18 -2.84"}, "cell's_gap_eV": {"r²SCAN": 2.38, "HSE06": 3.63, "DD-PBE0": 4.95, "HISS": 4.63, "HSE06, relaxed": 3.66}, "calculated_static_permittivity_in_the_correction": 11.0, "charges": [{"charge": "+1", "starting_structures": "26", "it_is": "a fluoride ion", "its_anions": [{"atom": "F", "its_metals_(and_how_many_O_each_has)": "Ga at 1.97 Å (4 O), Zn at 1.99 Å (3 O)", "Bader_charge_e": -0.78}], "from_the_chosen_site_Å": 0.92, "film's_change": {"furthest_move": "O by 1.82 Å", "move_over_0.5_Å": "2 O and 1 Ga", "bonds_broken": "1 Ga–O", "bonds_made": "2 Ga–O and 1 Zn–O"}, "atoms_within_3.5_Å_xyz": "F 0.00 0.00 0.00; Ga 1.31 -1.44 -0.30; Zn -1.33 -0.64 -1.33; Ga 1.94 1.25 0.86; O 2.44 0.03 -0.48; O -0.58 -2.40 -0.61; O 0.78 2.59 0.38; O -0.75 -1.76 2.07; O 1.39 0.58 2.52; Ga 0.92 -1.26 2.57; O -0.48 0.11 -3.00; O 1.87 -2.12 1.29; O -3.02 0.22 -1.54", "its_own_atoms'_wavenumbers_cm⁻¹": [371, 354, 212], "formation_energy_eV": {"r²SCAN": -0.2, "HSE06": 0.1, "DD-PBE0": 0.64, "HISS": 0.57, "HSE06, relaxed": 0.12}, "of_which_the_images'_correction_in_r²SCAN_eV": 0.11, "to_add_for_a_free_energy_eV": {"against": "1 bar of F₂ and 0.2 bar of O₂", "100 °C": -0.06}}, {"charge": "−1", "starting_structures": "47, of which 20 shared their charge with a band, or had no bond to hold it", "it_is": "a fluoride ion, with two electrons trapped near it", "its_anions": [{"atom": "F", "its_metals_(and_how_many_O_each_has)": "Zn at 1.96 Å (3 O), Ga at 2.08 Å (4 O)", "Bader_charge_e": -0.81}], "trapped_electrons": {"of_the_highest_filled_level": "Ga with 3 O has 21% (and gains 0.62 e), Ga with 3 O has 19% (and gains 0.59 e)", "closest_of_those_metals": "Ga–Ga at 2.41 Å, against 2.95 in the perfect film"}, "from_the_chosen_site_Å": 2.23, "film's_change": {"furthest_move": "Ga by 0.50 Å", "bonds_broken": "1 Ga–O"}, "atoms_within_3.5_Å_xyz": "F 0.00 0.00 0.00; Zn -0.16 -1.55 -1.19; Ga 0.01 2.01 0.55; O 1.87 1.68 0.45; O -0.89 1.38 2.06; O -1.87 -0.82 -1.77; O -0.91 2.33 -1.04; Ga 2.70 0.01 0.67; Ga -2.01 1.04 -1.82; O 0.65 -0.89 -2.97; O 0.15 -2.63 2.02; O 0.17 -3.37 -0.60; O -2.33 -1.35 2.15; O 2.34 -0.45 2.53", "its_own_atoms'_wavenumbers_cm⁻¹": [414, 191, 180], "trapped_electrons'_Kohn–Sham_level_from_the_conduction_edge_eV": {"r²SCAN": -1.55, "HSE06": -2.36, "DD-PBE0": -3.55, "HISS": -3.09, "HSE06, relaxed": -2.35}, "formation_energy_eV": {"r²SCAN": 0.21, "HSE06": -0.02, "DD-PBE0": -0.55, "HISS": -0.33, "HSE06, relaxed": -0.04}, "of_which_the_images'_correction_in_r²SCAN_eV": 0.12, "to_add_for_a_free_energy_eV": {"against": "1 bar of F₂ and 0.2 bar of O₂"}}], "between_the_charges'_forms_in_r²SCAN_Å": {"+1 and −1": 1.4}, "levels_from_the_conduction_edge_eV": {"(+1/−1)": {"r²SCAN": 0.2, "HSE06": -0.06, "DD-PBE0": -0.59, "HISS": -0.45, "HSE06, relaxed": -0.08}}, "stablest_of_these_charges_at_the_conduction_edge,_before_any_hop": {"r²SCAN": "+1", "HSE06": "−1", "DD-PBE0": "−1", "HISS": "−1", "HSE06, relaxed": "−1"}, "those_methods_agree_on_it": false, "formation_energy_of_this_site's_bare_vacancy,_before_any_settling_elsewhere,_by_charge_eV": {"+2": {"r²SCAN": 5.02, "HSE06": 5.36, "DD-PBE0": 6.53, "HISS": 6.48, "HSE06, relaxed": 5.38}, "0": {"r²SCAN": 3.8, "HSE06": 3.62, "DD-PBE0": 3.71, "HISS": 3.98, "HSE06, relaxed": 3.61}}, "if_it_parts_into_that_vacancy_and_a_distant_ion": {"added_ions_compared_in_this_cell": 2, "formation_energy_of_the_lowest_at_−1_eV": {"r²SCAN": -3.81, "HSE06": -3.76, "DD-PBE0": -4.32, "HISS": -4.27, "HSE06, relaxed": -3.77}, "its_sum_with_the_neutral_vacancy's_eV": {"r²SCAN": -0.01, "HSE06": -0.14, "DD-PBE0": -0.61, "HISS": -0.29, "HSE06, relaxed": -0.16}, "that_sum_over_the_searched_form_at_−1_eV": {"r²SCAN": -0.22, "HSE06": -0.12, "DD-PBE0": -0.06, "HISS": 0.04, "HSE06, relaxed": -0.12}, "level_(+1/−1)_with_that_sum,_from_the_conduction_edge_eV": {"r²SCAN": 0.09, "HSE06": -0.12, "DD-PBE0": -0.62, "HISS": -0.43, "HSE06, relaxed": -0.14}}, "notes": ["At charge +1, this is the form into which it settled while its hops were searched, 0.06 eV under the first search's lowest in r²SCAN. ", "At charge −1 the ion lies 2.2 Å from its site, so that form may be better seen as an added ion near a neutral vacancy.", "At charge +1, it settled outside the places or the bonding that were searched, and the values are for where it went.", "In r²SCAN it's a shallow donor here, unless the ion can leave its site behind, and this form at −1 is at most metastable."], "note_on_the_runs": "A run of rough relaxations has up to four, with the time of all and the steps of the longest.", "run_times": ["rough r²SCAN relaxations of a search, in our DFT code, 32 runs (174 atoms): 65 to 3,423 s each on 4 vCPUs (AMD EPYC, Intel Xeon).", "relaxations with a learned potential, and not DFT (174 atoms): 6 s on one shared H100.", "r²SCAN relaxation and single point, in our DFT code, 6 runs (174 atoms): 141 to 354 s each on 8 vCPUs (AMD EPYC, Intel Xeon).", "single points in HSE06, DD-PBE0, HISS, with the search for lower states, in our DFT code, 4 runs (174 atoms): 38 to 57 s each on one H100.", "HSE06 relaxation and single point, in our DFT code, 4 runs (174 atoms): 25 to 32 s each on one H100.", "r²SCAN force constants by finite differences, in our DFT code, 4 runs (174 atoms): 181 to 428 s each on 8 vCPUs (AMD EPYC, Intel Xeon).", "the molecule F₂ in each method, with its modes, in our DFT code (2 atoms): 155 s on 8 vCPUs (AMD EPYC).", "the molecule O₂ in each method, in our DFT code (2 atoms): 44 s on one H200.", "single points in r²SCAN, HSE06, DD-PBE0, HISS, with the search for lower states, in our DFT code (174 atoms): 127 s on one H100.", "single points in HSE06, with the search for lower states, in our DFT code (174 atoms): 49 s on one H100."]}